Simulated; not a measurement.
{"formula": "Ba2YOsO6", "space_group": "Fm-3m", "property": "band gap", "method": {"name": "HSE06, without phonons or spin–orbit coupling", "program": "dft", "known_error": "In our one test on a magnet of a 4d or 5d metal HSE06's gap was about 2 eV wider than the measured one, and in 44 magnetic insulators of 3d metals it missed by 0.7 eV on average."}, "notes": ["Whether the gap is direct is judged in the zone of the magnetic cell, which is twice as large as the crystal's primitive cell and folds its bands.", "Spin–orbit coupling, which is left out, may change this gap.", "The remaining notes are on the crystal's structure and ground state.", "The magnetic orders were compared without spin–orbit coupling, which is strong on Os, and can change which is lowest.", "r²SCAN can choose the wrong magnetic order, or give one to a crystal that really has none."], "values": {"band_gap_eV": 1.9, "gap_type": "indirect", "least_direct_gap_eV": 2.17, "band_gap_with_spin_orbit_eV": null}, "structure": {"cell": {"a": 8.372}, "sites": [["Ba", "8c", 0.25, 0.25, 0.25], ["Y", "4a", 0, 0, 0], ["Os", "4b", 0.5, 0.5, 0.5], ["O", "24e", 0.2653, 0, 0]], "relaxed_in": "r²SCAN", "starting_structure": "a calculated one from the Materials Project"}, "ground_state": {"method": "r²SCAN", "program": "dft", "energy_above_hull_meV_per_atom": 0, "band_gap_eV": 0.72, "band_gap_with_spin_orbit_eV": 0.74, "magnetic_order": "antiferromagnetic"}, "notes_on_the_results": {"notes": ["HSE06 with spin–orbit coupling isn't set up here for magnets. The change that the coupling makes in r²SCAN would leave a gap of 1.92 eV, but what it does to this partly filled shell there needn't hold in HSE06."]}, "run_times": {"this_property": ["HSE06 single point (20 atoms, 32 k-points, spin-polarised): 23 s on 16 vCPUs (AMD EPYC)."]}}